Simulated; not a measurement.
{"series": "A film of a polar (Pca2₁) fluorite-type crystal (001), 8 cation planes thick, at the polar bulk's lattice, between Mo(110) electrodes, with 1/2 O removed for each outermost cation at the top face", "what_changes": "the film", "about": "These values are gathered from the members' own records, and the series may have further members that aren't given here. A pair of members is compared in the methods that have both. The methods disagree on it if two put it in opposite orders, each by more than any stated margin, and it's otherwise too close to tell if one is within that margin. Signs are counted likewise. A percentage is null where the mean size is within the margin. Agreement between methods doesn't show that they're right.", "quantities": [{"quantity": "the electron barrier at the top electrode, with the polarisation pointing towards it, with HSE06's band edges, in eV", "methods_and_checks": ["Each is a shorted, periodic stack at 0 K, relaxed in r²SCAN+rVV10 in VASP from one domain, with interfaces that the learned potential PET-MAD proposed. The other methods are single points on that structure. The electrodes are strained onto the film, by amounts and in cells that can differ between members. An alloy is one ordered arrangement. A stack with an electrode of pure Fe, Co or Ni has collinear spin, and any other has no spin, even if it's magnetic. A barrier is the distance from the Fermi level to the film's band edge, extrapolated to its outermost cations along the straight line of the electrostatic potential at its middle's atoms, whose slope is the field. In a polar (001) fluorite that line is fitted with a tail from each face, which falls to 31% a plane, so its field is the one that the middle would have without the faces' distortions. The values with HSE06's edges are r²SCAN+rVV10's, moved by HSE06's shift of the edge in the film's bulk, so for one bulk their changes are r²SCAN+rVV10's own. These ideal interfaces miss our marks against measured ones, which are rough, oxidised and full of defects. Our 52 barriers with HSE06's edges are a mean of 0.6 eV (28%) off, counting three that we couldn't calculate as wholly wrong, and their changes between electrodes 0.47 eV (94%), with 71% of signs right. In GaN the Fermi level always came out too near the valence band, by up to 1.2 eV. In our own tests, HSE06 in the whole stack differed from its edges alone by a mean of 0.15 eV, and by up to 0.7 (25%). An electrode twice as thick moved two stacks' barriers by up to 0.07 eV (3%), and Quantum ESPRESSO matched VASP's PBEsol barriers to a mean of 0.01 eV (under 1%). Faces of nearly the same energy can have very different barriers, and the search can miss a lower one. Between HfO₂, Hf₀.₅Zr₀.₅O₂ and ZrO₂ on one electrode, beyond the usual shift between those films, 30% of the barriers differed by over 0.25 eV (14% of their mean), and the worst by 2.5 eV, which can reverse the change on switching. So such a difference may come from the face that was found, and not from the film or electrode."], "members": [{"member": "HfO₂", "note": "Its cell has 79 Å², with an electrode strained by up to 2%. The film is reconstructed at the face that the polarisation points towards, which can move a barrier by several tenths of an eV. It has doubts on the k-mesh.", "HSE06's edges on r²SCAN+rVV10's line-up": 1.41}, {"member": "Hf₀.₅Zr₀.₅O₂", "note": "Its cell has 79 Å², with an electrode strained by up to 3%. The film is reconstructed at the face that the polarisation points towards, which can move a barrier by several tenths of an eV. It has doubts on the k-mesh.", "HSE06's edges on r²SCAN+rVV10's line-up": 1.47}, {"member": "ZrO₂", "note": "Its cell has 80 Å², with an electrode strained by up to 3%. The film is reconstructed at the face that the polarisation points towards, which can move a barrier by several tenths of an eV. It has doubts on the k-mesh.", "HSE06's edges on r²SCAN+rVV10's line-up": 1.45}]}, {"quantity": "the electron barrier at the top electrode, with the polarisation pointing towards it, in eV", "methods_and_checks": ["Each is a shorted, periodic stack at 0 K, relaxed in r²SCAN+rVV10 in VASP from one domain, with interfaces that the learned potential PET-MAD proposed. The other methods are single points on that structure. The electrodes are strained onto the film, by amounts and in cells that can differ between members. An alloy is one ordered arrangement. A stack with an electrode of pure Fe, Co or Ni has collinear spin, and any other has no spin, even if it's magnetic. A barrier is the distance from the Fermi level to the film's band edge, extrapolated to its outermost cations along the straight line of the electrostatic potential at its middle's atoms, whose slope is the field. In a polar (001) fluorite that line is fitted with a tail from each face, which falls to 31% a plane, so its field is the one that the middle would have without the faces' distortions. These ideal interfaces miss our marks against measured ones, which are rough, oxidised and full of defects. Our 52 barriers with HSE06's edges are a mean of 0.6 eV (28%) off, counting three that we couldn't calculate as wholly wrong, and their changes between electrodes 0.47 eV (94%), with 71% of signs right. In GaN the Fermi level always came out too near the valence band, by up to 1.2 eV. In our own tests, HSE06 in the whole stack differed from its edges alone by a mean of 0.15 eV, and by up to 0.7 (25%). An electrode twice as thick moved two stacks' barriers by up to 0.07 eV (3%), and Quantum ESPRESSO matched VASP's PBEsol barriers to a mean of 0.01 eV (under 1%). Faces of nearly the same energy can have very different barriers, and the search can miss a lower one. Between HfO₂, Hf₀.₅Zr₀.₅O₂ and ZrO₂ on one electrode, beyond the usual shift between those films, 30% of the barriers differed by over 0.25 eV (14% of their mean), and the worst by 2.5 eV, which can reverse the change on switching. So such a difference may come from the face that was found, and not from the film or electrode."], "members": [{"member": "HfO₂", "note": "Its cell has 79 Å², with an electrode strained by up to 2%. The film is reconstructed at the face that the polarisation points towards, which can move a barrier by several tenths of an eV. It has doubts on the k-mesh.", "r²SCAN+rVV10": 0.99, "LDA": 0.76, "RPBE": 0.92, "TASK": 1.32}, {"member": "Hf₀.₅Zr₀.₅O₂", "note": "Its cell has 79 Å², with an electrode strained by up to 3%. The film is reconstructed at the face that the polarisation points towards, which can move a barrier by several tenths of an eV. It has doubts on the k-mesh.", "r²SCAN+rVV10": 1.04, "LDA": 0.82, "RPBE": 0.92, "TASK": 1.29}, {"member": "ZrO₂", "note": "Its cell has 80 Å², with an electrode strained by up to 3%. The film is reconstructed at the face that the polarisation points towards, which can move a barrier by several tenths of an eV. It has doubts on the k-mesh.", "r²SCAN+rVV10": 1.04, "PBEsol": 0.86, "LDA": 0.82, "RPBE": 0.9, "TASK": 1.26}]}, {"quantity": "the electron barrier at the top electrode, with the polarisation pointing away from it, with HSE06's band edges, in eV"}, {"quantity": "the electron barrier at the top electrode, with the polarisation pointing away from it, in eV"}, {"quantity": "the upward polarisation in the film's middle, as a share of the bulk's at the same strain, after relaxing from the upward state", "methods_and_checks": ["Each is a shorted, periodic stack at 0 K, relaxed in r²SCAN+rVV10 in VASP from one domain, with interfaces that the learned potential PET-MAD proposed. The other methods are single points on that structure. The electrodes are strained onto the film, by amounts and in cells that can differ between members. An alloy is one ordered arrangement. A stack with an electrode of pure Fe, Co or Ni has collinear spin, and any other has no spin, even if it's magnetic. The barriers' changes on switching also miss our mark. Eight are a mean of 0.7 eV (130%) from measured ones, which is worse than guessing no change. SrRuO₃'s screening length on BaTiO₃ is 2.1 and 3.4 times two measured ones. An electrode twice as thick moved two stacks' changes by 0.05 eV (14 and 10%). Faces of nearly the same energy can have very different barriers, and the search can miss a lower one. Between HfO₂, Hf₀.₅Zr₀.₅O₂ and ZrO₂ on one electrode, beyond the usual shift between those films, 30% of the barriers differed by over 0.25 eV (14% of their mean), and the worst by 2.5 eV, which can reverse the change on switching. So such a difference may come from the face that was found, and not from the film or electrode."], "members": [{"member": "HfO₂", "note": "Its cell has 79 Å², with an electrode strained by up to 2%. The film is reconstructed at the face that the polarisation points towards, which can move a barrier by several tenths of an eV. It has doubts on the k-mesh.", "r²SCAN+rVV10": 0.88}, {"member": "Hf₀.₅Zr₀.₅O₂", "note": "Its cell has 79 Å², with an electrode strained by up to 3%. The film is reconstructed at the face that the polarisation points towards, which can move a barrier by several tenths of an eV. It has doubts on the k-mesh.", "r²SCAN+rVV10": 0.91}, {"member": "ZrO₂", "note": "Its cell has 80 Å², with an electrode strained by up to 3%. The film is reconstructed at the face that the polarisation points towards, which can move a barrier by several tenths of an eV. It has doubts on the k-mesh.", "r²SCAN+rVV10": 0.92}]}, {"quantity": "the downward polarisation in the film's middle, as a share of the bulk's at the same strain, after relaxing from the downward state", "methods_and_checks": ["Each is a shorted, periodic stack at 0 K, relaxed in r²SCAN+rVV10 in VASP from one domain, with interfaces that the learned potential PET-MAD proposed. The other methods are single points on that structure. The electrodes are strained onto the film, by amounts and in cells that can differ between members. An alloy is one ordered arrangement. A stack with an electrode of pure Fe, Co or Ni has collinear spin, and any other has no spin, even if it's magnetic. The barriers' changes on switching also miss our mark. Eight are a mean of 0.7 eV (130%) from measured ones, which is worse than guessing no change. SrRuO₃'s screening length on BaTiO₃ is 2.1 and 3.4 times two measured ones. An electrode twice as thick moved two stacks' changes by 0.05 eV (14 and 10%). Faces of nearly the same energy can have very different barriers, and the search can miss a lower one. Between HfO₂, Hf₀.₅Zr₀.₅O₂ and ZrO₂ on one electrode, beyond the usual shift between those films, 30% of the barriers differed by over 0.25 eV (14% of their mean), and the worst by 2.5 eV, which can reverse the change on switching. So such a difference may come from the face that was found, and not from the film or electrode."], "members": [{"member": "HfO₂", "note": "Its cell has 79 Å², with an electrode strained by up to 2%. The film is reconstructed at the face that the polarisation points towards, which can move a barrier by several tenths of an eV. It has doubts on the k-mesh.", "r²SCAN+rVV10": 1.08}, {"member": "Hf₀.₅Zr₀.₅O₂", "note": "Its cell has 79 Å², with an electrode strained by up to 3%. The film is reconstructed at the face that the polarisation points towards, which can move a barrier by several tenths of an eV. It has doubts on the k-mesh.", "r²SCAN+rVV10": 1.01}, {"member": "ZrO₂", "note": "Its cell has 80 Å², with an electrode strained by up to 3%. The film is reconstructed at the face that the polarisation points towards, which can move a barrier by several tenths of an eV. It has doubts on the k-mesh.", "r²SCAN+rVV10": 1.0}]}, {"quantity": "the top electrode's electron barrier with the polarisation pointing away from it, less that with it pointing towards it, in eV"}, {"quantity": "the top electrode's effective screening length, in Å"}, {"quantity": "the built-in voltage, as the top's electron barrier less the bottom's at no displacement field, in V"}, {"quantity": "the energy polarised upwards less downwards, in J/m²", "methods_and_checks": ["Each is a shorted, periodic stack at 0 K, relaxed in r²SCAN+rVV10 in VASP from one domain, with interfaces that the learned potential PET-MAD proposed. The other methods are single points on that structure. The electrodes are strained onto the film, by amounts and in cells that can differ between members. An alloy is one ordered arrangement. A stack with an electrode of pure Fe, Co or Ni has collinear spin, and any other has no spin, even if it's magnetic. These energies have no measured values to be checked against. Faces of nearly the same energy can have very different barriers, and the search can miss a lower one. Between HfO₂, Hf₀.₅Zr₀.₅O₂ and ZrO₂ on one electrode, beyond the usual shift between those films, 30% of the barriers differed by over 0.25 eV (14% of their mean), and the worst by 2.5 eV, which can reverse the change on switching. So such a difference may come from the face that was found, and not from the film or electrode."], "members": [{"member": "HfO₂", "note": "Its cell has 79 Å², with an electrode strained by up to 2%. The film is reconstructed at the face that the polarisation points towards, which can move a barrier by several tenths of an eV. It has doubts on the k-mesh.", "r²SCAN+rVV10": 0.29, "PBEsol": 0.24, "LDA": 0.21, "RPBE": 0.3}, {"member": "Hf₀.₅Zr₀.₅O₂", "note": "Its cell has 79 Å², with an electrode strained by up to 3%. The film is reconstructed at the face that the polarisation points towards, which can move a barrier by several tenths of an eV. It has doubts on the k-mesh.", "r²SCAN+rVV10": 0.17, "PBEsol": 0.16, "LDA": 0.15, "RPBE": 0.19}, {"member": "ZrO₂", "note": "Its cell has 80 Å², with an electrode strained by up to 3%. The film is reconstructed at the face that the polarisation points towards, which can move a barrier by several tenths of an eV. It has doubts on the k-mesh.", "r²SCAN+rVV10": 0.09, "PBEsol": 0.07, "LDA": 0.05, "RPBE": 0.12}], "agreement": {"margin": 0.03, "all methods": {"on_each_member's_sign": {"agree": 3, "disagree": 0}, "on_each_pair's_order": {"agree": 3, "disagree": 0}}, "PBEsol against r²SCAN+rVV10": {"on_each_member's_sign": {"agree": 3, "disagree": 0}, "on_each_pair's_order": {"agree": 3, "disagree": 0}, "mean_difference": -0.0267, "mean_absolute_difference_as_percent_of_the_mean_size": 14.5, "mean_absolute_difference_in_changes_between_members_as_percent_of_their_mean_size": 20.0}, "LDA against r²SCAN+rVV10": {"on_each_member's_sign": {"agree": 3, "disagree": 0}, "on_each_pair's_order": {"agree": 3, "disagree": 0}, "mean_difference": -0.0467, "mean_absolute_difference_as_percent_of_the_mean_size": 25.5, "mean_absolute_difference_in_changes_between_members_as_percent_of_their_mean_size": 30.0}, "RPBE against r²SCAN+rVV10": {"on_each_member's_sign": {"agree": 3, "disagree": 0}, "on_each_pair's_order": {"agree": 3, "disagree": 0}, "mean_difference": 0.02, "mean_absolute_difference_as_percent_of_the_mean_size": 10.9, "mean_absolute_difference_in_changes_between_members_as_percent_of_their_mean_size": 10.0}}}, {"quantity": "the energy of the change, with the film polarised upwards, in eV for each atom or OH added, removed or replaced, against the gases' molecules", "methods_and_checks": ["Each is a shorted, periodic stack at 0 K, relaxed in r²SCAN+rVV10 in VASP from one domain, with interfaces that the learned potential PET-MAD proposed. The other methods are single points on that structure. The electrodes are strained onto the film, by amounts and in cells that can differ between members. An alloy is one ordered arrangement. A stack with an electrode of pure Fe, Co or Ni has collinear spin, and any other has no spin, even if it's magnetic. These energies have no measured values to be checked against. Faces of nearly the same energy can have very different barriers, and the search can miss a lower one. Between HfO₂, Hf₀.₅Zr₀.₅O₂ and ZrO₂ on one electrode, beyond the usual shift between those films, 30% of the barriers differed by over 0.25 eV (14% of their mean), and the worst by 2.5 eV, which can reverse the change on switching. So such a difference may come from the face that was found, and not from the film or electrode."], "members": [{"member": "HfO₂", "note": "Its cell has 79 Å², with an electrode strained by up to 2%. The film is reconstructed at the face that the polarisation points towards, which can move a barrier by several tenths of an eV. It has doubts on the k-mesh.", "r²SCAN+rVV10": 5.02, "PBEsol": 4.64, "LDA": 5.06, "RPBE": 4.19}, {"member": "Hf₀.₅Zr₀.₅O₂", "note": "Its cell has 79 Å², with an electrode strained by up to 3%. The film is reconstructed at the face that the polarisation points towards, which can move a barrier by several tenths of an eV. It has doubts on the k-mesh.", "r²SCAN+rVV10": 4.81, "PBEsol": 4.48, "LDA": 4.92, "RPBE": 4.01}, {"member": "ZrO₂", "note": "Its cell has 80 Å², with an electrode strained by up to 3%. The film is reconstructed at the face that the polarisation points towards, which can move a barrier by several tenths of an eV. It has doubts on the k-mesh.", "r²SCAN+rVV10": 4.66, "PBEsol": 4.36, "LDA": 4.81, "RPBE": 3.85}], "agreement": {"margin": 0.05, "all methods": {"on_each_member's_sign": {"agree": 3, "disagree": 0}, "on_each_pair's_order": {"agree": 3, "disagree": 0}}, "PBEsol against r²SCAN+rVV10": {"on_each_member's_sign": {"agree": 3, "disagree": 0}, "on_each_pair's_order": {"agree": 3, "disagree": 0}, "mean_difference": -0.337, "mean_absolute_difference_as_percent_of_the_mean_size": 7.0, "mean_absolute_difference_in_changes_between_members_as_percent_of_their_mean_size": 22.2}, "LDA against r²SCAN+rVV10": {"on_each_member's_sign": {"agree": 3, "disagree": 0}, "on_each_pair's_order": {"agree": 3, "disagree": 0}, "mean_difference": 0.1, "mean_absolute_difference_as_percent_of_the_mean_size": 2.1, "mean_absolute_difference_in_changes_between_members_as_percent_of_their_mean_size": 30.6}, "RPBE against r²SCAN+rVV10": {"on_each_member's_sign": {"agree": 3, "disagree": 0}, "on_each_pair's_order": {"agree": 3, "disagree": 0}, "mean_difference": -0.813, "mean_absolute_difference_as_percent_of_the_mean_size": 16.8, "mean_absolute_difference_in_changes_between_members_as_percent_of_their_mean_size": 8.3}}}, {"quantity": "the energy of the change, with the film polarised downwards, in eV for each atom or OH added, removed or replaced, against the gases' molecules", "methods_and_checks": ["Each is a shorted, periodic stack at 0 K, relaxed in r²SCAN+rVV10 in VASP from one domain, with interfaces that the learned potential PET-MAD proposed. The other methods are single points on that structure. The electrodes are strained onto the film, by amounts and in cells that can differ between members. An alloy is one ordered arrangement. A stack with an electrode of pure Fe, Co or Ni has collinear spin, and any other has no spin, even if it's magnetic. These energies have no measured values to be checked against. Faces of nearly the same energy can have very different barriers, and the search can miss a lower one. Between HfO₂, Hf₀.₅Zr₀.₅O₂ and ZrO₂ on one electrode, beyond the usual shift between those films, 30% of the barriers differed by over 0.25 eV (14% of their mean), and the worst by 2.5 eV, which can reverse the change on switching. So such a difference may come from the face that was found, and not from the film or electrode."], "members": [{"member": "HfO₂", "note": "Its cell has 79 Å², with an electrode strained by up to 2%. The film is reconstructed at the face that the polarisation points towards, which can move a barrier by several tenths of an eV. It has doubts on the k-mesh.", "r²SCAN+rVV10": 4.55, "PBEsol": 4.25, "LDA": 4.71, "RPBE": 3.7}, {"member": "Hf₀.₅Zr₀.₅O₂", "note": "Its cell has 79 Å², with an electrode strained by up to 3%. The film is reconstructed at the face that the polarisation points towards, which can move a barrier by several tenths of an eV. It has doubts on the k-mesh.", "r²SCAN+rVV10": 4.52, "PBEsol": 4.21, "LDA": 4.67, "RPBE": 3.69}, {"member": "ZrO₂", "note": "Its cell has 80 Å², with an electrode strained by up to 3%. The film is reconstructed at the face that the polarisation points towards, which can move a barrier by several tenths of an eV. It has doubts on the k-mesh.", "r²SCAN+rVV10": 4.51, "PBEsol": 4.24, "LDA": 4.73, "RPBE": 3.65}], "agreement": {"margin": 0.05, "all methods": {"on_each_member's_sign": {"agree": 3, "disagree": 0}, "on_each_pair's_order": {"agree": 0, "disagree": 0, "too_close_to_tell": 3}}, "PBEsol against r²SCAN+rVV10": {"on_each_member's_sign": {"agree": 3, "disagree": 0}, "on_each_pair's_order": {"agree": 0, "disagree": 0, "too_close_to_tell": 3}, "mean_difference": -0.293, "mean_absolute_difference_as_percent_of_the_mean_size": 6.5, "mean_absolute_difference_in_changes_between_members_as_percent_of_their_mean_size": null}, "LDA against r²SCAN+rVV10": {"on_each_member's_sign": {"agree": 3, "disagree": 0}, "on_each_pair's_order": {"agree": 0, "disagree": 0, "too_close_to_tell": 3}, "mean_difference": 0.177, "mean_absolute_difference_as_percent_of_the_mean_size": 3.9, "mean_absolute_difference_in_changes_between_members_as_percent_of_their_mean_size": null}, "RPBE against r²SCAN+rVV10": {"on_each_member's_sign": {"agree": 3, "disagree": 0}, "on_each_pair's_order": {"agree": 0, "disagree": 0, "too_close_to_tell": 3}, "mean_difference": -0.847, "mean_absolute_difference_as_percent_of_the_mean_size": 18.7, "mean_absolute_difference_in_changes_between_members_as_percent_of_their_mean_size": null}}}]}